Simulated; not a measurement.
{"what": "Modifying a surface, as before an etch: added HF, on bare MgO(100)", "coverage": "24 HF molecules in the cell, which is 17.0 per nm², or 3/2 for each (1×1) cell of the unreconstructed face", "series": "The coverage changes, through 1, 4, 8, 12, 16 and 24 in the cell.", "method": "Plane-wave PAW DFT in our DFT code, with a smooth cutoff centred on 570 eV, a Γ-centred 2×2 mesh, a dipole correction, and Gaussian smearing of 0.02 eV, extrapolated to zero. Slabs and gases were relaxed in r²SCAN+rVV10. RPBE, rev-vdW-DF2 and HSE06 are single points on the r²SCAN+rVV10 structures and lattice, and of those only rev-vdW-DF2 has dispersion. The cell keeps the untreated lattice, so a modified layer can be strained. Energies have no zero-point, thermal or spin–orbit terms, and none is a barrier. Each slab's energy had a search for lower electronic states, spin-polarised ones included (a lighter one in HSE06). Each gas is the lowest of a few shapes, in each functional's own lowest spin, which needn't be the measured ground state.", "starting_surface": "Mg₄₈O₄₈, over 140.8 Å². The slab was cut from the bulk crystal, with 3 planes, of which the lowest is held. Its back is bare and relaxed.", "search": "Basin hopping with short anneals, on the learned potentials PET-MAD-XS and PET-MAD-S (1.6), which have no spin, tried 25,926 structures, with the added atoms on the surface, in its bonds and beneath it. From the lowest, 400 more were tried on another learned potential. The lowest structures at a lower coverage (repeated at other sites) were also tried here, first on a learned potential. The surface's own atoms could move, but none was added or lost. A structure didn't count if a molecule had come off (but for a hydride that hydrogen bonds hold), if two like added atoms had bonded, if one lay among the held atoms, or if it stood over 6 Å above the starting top. DFT calculated 20 of them and relaxed 15, with PET-MAD-S choosing the optimiser's steps. The lowest in this cell needn't be the real surface's form, nor one that it can reach.", "known_errors": "This surface's values haven't been checked against measurements. On elemental metals, r²SCAN+rVV10 overbound 14 measured adatoms by a mean 12% of their bonds (0.41 eV), and RPBE erred by 5%. Against nine measured enthalpies of reactions among main-group gases, the bare electronic energies were off by a mean 2% (0.16 eV) in r²SCAN+rVV10, 8% in RPBE, 5% in rev-vdW-DF2 and 2% in HSE06. Against four of tungsten's fluorides, which also lack spin–orbit coupling, r²SCAN+rVV10 overbound by a mean 7% (0.9 eV). Removal energies haven't been checked against measurements, and aren't etch rates. They can jump by several eV between coverages, with how well the hole heals. Of about 1,600 whose remaining atoms another calculation also reached, a fifth were over 10% lower with the rest in its lowest known form. RPBE's removal energies can be far below the others'. In one test each on Si, TiN and HfO₂, relaxing the slabs in RPBE at its own volume raised them by 1, 5 and 19% (up to 0.65 eV), which closed under a fifth of that difference. A second search, twice as hard and from another seed, ended over 0.05 eV a cell above or below the first in 3 of 78 plain overlayers, and in 33 of 76 rebuilt layers. Those 33 differed by a median 3% of the mean reaction energy (0.04 eV), and four by over 10%. On the same structures and one k-point, VASP differed from our DFT code by a mean 0.7% in both 173 reaction energies (0.01 eV) and 100 removal energies (0.03 eV). Lower structures can still have been missed. A rebuilt layer's shift of levels depends on the structure that its search ended in, which all the methods share. In 76 such layers a second search moved it by a mean 22% (0.24 eV) in r²SCAN+rVV10, and by up to 2 eV, with a change of sign. It moved 78 plain overlayers' shifts by a mean 4%, and seven of those by 0.05 to 0.5 eV.", "lowest_structure_in_r²SCAN+rVV10": "Back bonds broken in the cell: 53. Added atoms that lie beneath a neighbour, other than H on N, O or a halogen: 9. Atoms other than H, N, O, S and halogens that lie over 1.2 Å from the starting places that they best match: 8 Mg (up to 4.9 Å; 8 lifted by over 1.5 Å, and at most 3.6). With so many moved, another matching of the atoms could give far fewer broken and new bonds. Still whole: 0 of the 24 HF. New bonds among the surface's own atoms: 4 Mg–O. Formed, and still on the surface: 4 H₂O (4 bonded to an atom of the surface).", "reaction_energies_eV (negative is downhill)": [{"reaction": "HF(g) → HF(surface, split or whole)", "mean_from_the_starting_surface": {"r²SCAN+rVV10": -1.62, "RPBE": -1.26, "rev-vdW-DF2": -1.48, "HSE06": -1.46}, "methods_on_its_sign": "they agree", "mean_from_16_to_24_in_the_cell": {"r²SCAN+rVV10": -1.37, "RPBE": -1.1, "rev-vdW-DF2": -1.27, "HSE06": -1.24}}], "taking_off_an_atom": {"about": "The energy to take one atom of the surface into the gas, alone or with ligands from within 5 Å. PET-MAD-S ranked up to 12 unlike atoms that have enough within that reach, mostly with only their own and the nearest others, and DFT relaxed what the easiest of those left behind. That had no further search, so each value is an upper bound on its reaction's energy in this cell. A lone atom was taken from a modified site. Bonds and moves are net changes, since a like atom can drop into the hole. Only these products were tried.", "from_this_surface": [{"leaves_as": "MgF₂(g)", "its_unpaired_electrons_in_r²SCAN+rVV10": 0, "energy_eV": {"r²SCAN+rVV10": 3.9, "RPBE": 2.75, "rev-vdW-DF2": 3.44, "HSE06": 3.39}, "methods_on_the_sign": "they agree", "bonds_cut": {"Mg–O": 1, "Mg–F": 3}, "net_bonds_gained_by_the_rest": {"Mg–F": 1}, "its_ligands": "It had 2 of its 2 ligands already.", "atoms_tried": 8, "largest_move_of_the_rest_Å": 2.66}, {"leaves_as": "H₂O(g)", "its_unpaired_electrons_in_r²SCAN+rVV10": 0, "energy_eV": {"r²SCAN+rVV10": 1.05, "RPBE": 0.16, "rev-vdW-DF2": 0.8, "HSE06": 0.71}, "methods_on_the_sign": "they agree", "bonds_cut": {"Mg–O": 1}, "its_ligands": "It had 2 of its 2 ligands already.", "atoms_tried": 8, "largest_move_of_the_rest_Å": 1.26}]}, "the_modified_layer": {"about": "All in r²SCAN+rVV10, as means over each group. For the surface's own atoms, two numbers are the values before and after the modification. Bonds are judged by distance. A back bond joins two of the starting surface's atoms, other than H and terminal groups, and counts as broken once it's 25% longer or another atom has gone into it. ICOHP (more negative for a stronger covalent bond, and not a bond energy) and the bond order ICOBI come from our DFT code's own, still provisional projection, and compare only between bonds of the same elements. Bader's charges are left out where their basins are in doubt. Löwdin's depend on the projection, and show only trends. An H on an anion can lie near enough to Mg to count as bonded to it, here and in the removals, which is only a contact.", "added_atoms": [{"atoms": "8 F, bonded to 3 Mg", "height_over_those_Å": 0.48, "Bader_charge_e": -0.91, "Löwdin_charge_e": -0.77, "F–Mg": {"length_Å": 2.003, "ICOHP_eV": -1.22, "ICOBI": 0.1}}, {"atoms": "7 F, bonded to 2 Mg", "height_over_those_Å": 0.98, "Bader_charge_e": -0.9, "Löwdin_charge_e": -0.79, "F–Mg": {"length_Å": 1.927, "range_Å": [1.9, 1.97], "ICOHP_eV": -1.44, "ICOBI": 0.13}}, {"atoms": "5 F, bonded to 3 Mg, with at least one of those over 0.6 Å above it", "height_over_those_Å": -0.24, "Bader_charge_e": -0.91, "Löwdin_charge_e": -0.79, "F–Mg": {"length_Å": 2.023, "range_Å": [1.91, 2.18], "ICOHP_eV": -1.18, "ICOBI": 0.1}}, {"atoms": "4 F, bonded to 1 Mg, with at least one of those over 0.6 Å above it", "height_over_those_Å": -0.87, "Bader_charge_e": -0.86, "Löwdin_charge_e": -0.71, "F–Mg": {"length_Å": 1.905, "ICOHP_eV": -1.49, "ICOBI": 0.13}}, {"atoms": "24 H, bonded to 1 O", "height_over_those_Å": 0.4, "Bader_charge_e": 0.62, "Löwdin_charge_e": 0.4, "H–O": {"length_Å": 0.973, "range_Å": [0.96, 1.01], "ICOHP_eV": -9.41, "ICOBI": 0.76}}], "lowest_and_highest_added_atom_over_the_starting_top_Å": [-1.08, 5.51], "mean_distance_to_the_nearest_like_added_atom_Å": {"F": 2.64, "H": 2.12}, "the_surface's_atoms": [{"atoms": "8 Mg, bonded to 1 F of the added atoms", "rise_Å": 0.02, "Bader_charge_e": [1.74, 1.75], "change_of_Löwdin_charge_e": 0.03, "back_bonds_an_atom": {"before": 6.0, "kept": 5.0, "broken": 1.0}, "kept_back_bonds": {"to": "O", "length_Å": [2.102, 2.108], "ICOHP_eV": [-1.41, -1.39], "ICOBI": [0.145, 0.146]}}, {"atoms": "3 Mg, bonded to 2 F of the added atoms", "rise_Å": 0.23, "Bader_charge_e": [1.74, 1.76], "change_of_Löwdin_charge_e": 0.04, "back_bonds_an_atom": {"before": 5.0, "kept": 4.0, "broken": 1.0}, "kept_back_bonds": {"to": "O", "length_Å": [2.094, 2.094], "ICOHP_eV": [-1.36, -1.37], "ICOBI": [0.159, 0.14]}}, {"atoms": "5 Mg, bonded to 3 F of the added atoms", "rise_Å": 0.19, "Bader_charge_e": [1.74, 1.77], "change_of_Löwdin_charge_e": 0.05, "back_bonds_an_atom": {"before": 5.0, "kept": 3.0, "broken": 2.0}, "kept_back_bonds": {"to": "O", "length_Å": [2.092, 2.101], "ICOHP_eV": [-1.34, -1.3], "ICOBI": [0.156, 0.133]}}, {"atoms": "4 lifted Mg, bonded to 3 F of the added atoms", "rise_Å": 3.56, "Bader_charge_e": [1.74, 1.79], "change_of_Löwdin_charge_e": 0.1, "back_bonds_an_atom": {"before": 5.0, "kept": 1.0, "broken": 4.0, "new": {"O": 1.0}}, "kept_back_bonds": {"to": "O", "length_Å": [2.098, 2.042], "ICOHP_eV": [-1.41, -1.43], "ICOBI": [0.17, 0.155]}}, {"atoms": "4 lifted Mg, bonded to 4 F of the added atoms", "rise_Å": 3.18, "Bader_charge_e": [1.74, 1.78], "change_of_Löwdin_charge_e": 0.1, "back_bonds_an_atom": {"before": 5.0, "kept": 1.0, "broken": 4.0}, "kept_back_bonds": {"to": "O", "length_Å": [2.098, 2.084], "ICOHP_eV": [-1.41, -1.3], "ICOBI": [0.17, 0.151]}}, {"atoms": "12 O, bonded to 1 H of the added atoms", "rise_Å": -0.02, "Bader_charge_e": [-1.74, -1.5], "change_of_Löwdin_charge_e": 0.32, "back_bonds_an_atom": {"before": 5.3, "kept": 3.7, "broken": 1.7}, "kept_back_bonds": {"to": "Mg", "length_Å": [2.101, 2.088], "ICOHP_eV": [-1.41, -1.24], "ICOBI": [0.155, 0.121]}}, {"atoms": "4 lifted O, bonded to 1 H of the added atoms", "rise_Å": 2.79, "Bader_charge_e": [-1.74, -1.45], "change_of_Löwdin_charge_e": 0.31, "back_bonds_an_atom": {"before": 5.0, "kept": 2.2, "broken": 2.8, "new": {"Mg": 0.5}}, "kept_back_bonds": {"to": "Mg", "length_Å": [2.098, 2.058], "ICOHP_eV": [-1.41, -1.44], "ICOBI": [0.17, 0.159]}}, {"atoms": "4 lifted O, bonded to 2 H of the added atoms", "rise_Å": 3.82, "Bader_charge_e": [-1.74, -1.31], "change_of_Löwdin_charge_e": 0.6, "back_bonds_an_atom": {"before": 5.0, "kept": 0.5, "broken": 4.5, "new": {"Mg": 0.5}}, "kept_back_bonds": {"to": "Mg", "length_Å": [2.098, 2.024], "ICOHP_eV": [-1.41, -1.45], "ICOBI": [0.17, 0.15]}}], "broken_back_bonds_in_the_cell": 53}, "levels_eV": {"about": "The edges are the highest filled and lowest empty levels on the mesh, from the vacuum over the top face. The whole slab's are often states of its untreated back, so the upper half's take only levels with a third or more of their weight above about the starting slab's middle, and can jump by 1 eV or more as a level crosses that share. They are a thin slab's, which may be surface states, and aren't the bulk's ionisation energy or electron affinity.", "edges": {"r²SCAN+rVV10": {"before": {"whole_slab": [-5.46, -1.36], "upper_half": [-5.46, -1.36]}, "after": {"whole_slab": [-7.7, -3.49], "upper_half": [-7.76, -2.23]}}, "HSE06": {"before": {"whole_slab": [-6.11, -1.23], "upper_half": [-6.11, -1.23]}, "after": {"whole_slab": [-8.54, -3.5], "upper_half": [-8.69, -2.0]}}}, "rise_of_the_vacuum_level_over_the_held_atoms'_potential": {"r²SCAN+rVV10": 2.29, "RPBE": 2.3, "rev-vdW-DF2": 2.15, "HSE06": 2.44}}, "other_structures": {"others_that_r²SCAN+rVV10_relaxed_to_within_0.01_to_0.2_eV_a_cell": 4, "some_with_other_sites_or_bonds (which needn't be the next lowest)": [{"r²SCAN+rVV10_energy_above_this_one_eV_a_cell": 0.01, "added_atoms": "24 H bonded to 1 O; 8 F bonded to 2 Mg; 7 F bonded to 3 Mg; 5 F bonded to 3 Mg, with at least one of those over 0.6 Å above it; 4 F bonded to 1 Mg, with at least one of those over 0.6 Å above it. Broken bonds of the surface's own: 50. New ones: 2."}, {"r²SCAN+rVV10_energy_above_this_one_eV_a_cell": 13.9, "added_atoms": "16 F bonded to 1 H and 1 Mg; 16 H bonded to 2 F; 8 F bonded to 2 H; 8 H bonded to 1 O. Broken bonds of the surface's own: 0."}]}, "structure": {"about": "Relaxed in r²SCAN+rVV10, in Cartesian Å, and without its 32 deepest atoms.", "cell": [[11.866, 0.0, 0.0], [0.0, 11.866, 0.0], [0.0, 0.0, 24.0]], "added": ["H 3.62 0.06 11.75", "H 6.86 6.44 10.81", "H 6.21 1.42 10.75", "F 9.15 11.66 10.71", "F 3.76 8.75 10.69", "H 0.59 9.32 10.65", "F 9.93 5.67 10.65", "F 4.01 2.93 10.57", "F 10.23 2.54 10.40", "F 10.28 8.74 10.39", "F 4.91 5.89 10.27", "H 0.23 1.92 10.23", "H 6.71 7.39 9.62", "H 6.39 2.47 9.60", "H 0.39 10.28 9.44", "H 0.69 2.92 9.17", "H 2.19 5.65 8.73", "F 5.96 3.69 8.54", "F 11.19 10.71 8.53", "F 11.70 4.16 8.49", "H 7.77 3.42 8.49", "F 5.74 7.90 8.47", "H 7.62 8.79 8.47", "F 2.91 11.82 8.39", "F 3.14 8.95 8.30", "F 9.26 5.93 8.28", "F 8.79 0.06 8.27", "F 3.17 2.96 8.26", "H 10.83 10.50 6.89", "H 10.98 4.43 6.82", "H 6.76 4.32 6.79", "H 5.07 7.57 6.79", "H 0.82 1.35 6.75", "H 0.78 7.28 6.69", "H 5.12 1.68 6.68", "H 6.63 10.21 6.63", "F 10.15 1.47 6.15", "F 1.68 10.37 6.15", "F 4.28 10.39 6.13", "F 10.21 7.43 6.13", "F 1.68 4.45 6.13", "F 4.28 4.44 6.12", "F 7.60 7.37 6.12", "F 7.53 1.48 6.11", "H 11.80 8.93 5.19", "H 11.80 3.01 5.18", "H 5.93 5.92 5.18", "H 5.92 11.86 5.16"], "others": ["O 3.46 0.04 10.81", "O 7.34 7.12 10.33", "O 1.06 9.97 10.13", "O 6.85 1.76 10.12", "Mg 2.99 10.28 9.82", "Mg 9.25 7.25 9.77", "Mg 8.81 1.41 9.72", "Mg 2.94 1.57 9.72", "O 1.00 2.14 9.69", "Mg 9.58 10.31 9.45", "Mg 10.04 4.24 9.41", "Mg 4.12 7.43 9.37", "Mg 4.33 4.33 9.30", "O 3.10 5.84 8.45", "O 8.59 8.83 8.44", "O 8.67 3.06 8.44", "Mg 2.98 11.86 6.45", "Mg 8.87 2.97 6.44", "Mg 8.85 8.89 6.43", "Mg 2.99 5.93 6.43", "Mg 8.91 5.89 6.39", "Mg 2.96 8.87 6.39", "Mg 8.82 11.83 6.36", "Mg 2.95 2.94 6.36", "O 1.60 1.47 6.20", "O 1.59 7.40 6.20", "O 7.50 4.47 6.18", "O 4.34 7.40 6.18", "O 10.19 10.35 6.17", "O 4.34 1.45 6.16", "O 10.27 4.39 6.16", "O 7.45 10.36 6.15", "O 11.85 8.90 4.22", "O 11.85 2.95 4.21", "O 5.92 5.92 4.20", "O 5.91 11.86 4.19", "Mg 10.34 10.45 4.17", "Mg 1.48 1.40 4.17", "Mg 7.41 4.36 4.17", "Mg 1.48 7.33 4.16", "Mg 4.42 7.48 4.16", "Mg 10.35 4.52 4.15", "Mg 1.49 10.46 4.15", "Mg 10.34 1.40 4.15", "O 2.91 8.89 4.14", "Mg 4.41 1.55 4.14", "Mg 1.49 4.53 4.14", "O 2.91 2.96 4.14", "Mg 7.42 7.48 4.14", "O 8.85 5.92 4.14", "Mg 10.34 7.34 4.14", "O 8.83 11.86 4.14", "O 2.99 11.86 4.14", "Mg 4.41 10.30 4.13", "O 2.99 5.93 4.13", "Mg 7.41 10.29 4.13", "Mg 4.42 4.37 4.13", "O 8.91 2.95 4.13", "Mg 7.42 1.56 4.13", "O 8.91 8.89 4.12", "O 11.84 11.86 4.04", "O 11.85 5.93 4.03", "O 5.91 2.96 4.03", "O 5.91 8.89 4.03"]}, "run_times": ["r²SCAN+rVV10 relaxation of the starting surface in our DFT code, with other functionals' single points (96 atoms): 592 s on 16 vCPUs (AMD EPYC).", "r²SCAN+rVV10 relaxations of a gas in our DFT code, with other functionals' single points, 3 runs (2 to 3 atoms): 746 to 1,851 s each on 8 vCPUs (AMD EPYC, Intel Xeon).", "relaxations with the treatment undone, on the learned potential PET-MAD-S (1.6): 36 s on 16 vCPUs (AMD EPYC).", "HSE06 single points in our DFT code, from r²SCAN+rVV10's states (96 atoms): 1,001 s on 32 vCPUs (AMD EPYC 9755).", "basin hopping on the learned potentials PET-MAD-XS and PET-MAD-S (1.6), 2 runs (144 atoms): 3,683 to 5,109 s each on 16 vCPUs (AMD EPYC).", "random changes to structures, with no calculation, 2 runs: 13 s each on 4 vCPUs (AMD EPYC).", "relaxations with a learned potential, and not DFT, 3 runs (144 atoms): 3 to 36 s each on one shared H100.", "r²SCAN+rVV10 relaxations of a coverage's candidates in our DFT code, with other functionals' single points (144 atoms): 3,540 s on 16 vCPUs (Intel Xeon 6975P-C).", "r²SCAN+rVV10 relaxations of the surfaces that products leave behind, in our DFT code, with other functionals' single points (141 atoms): 891 s on 16 vCPUs (AMD EPYC).", "HSE06 single points in our DFT code, from r²SCAN+rVV10's states (144 atoms): 90 s on one H100."]}